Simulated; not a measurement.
{"formula": "Ta4Co5As5", "space_group": "I-4", "property": "elastic stiffness", "method": {"name": "r²SCAN, from the stresses under strains of about 1% with the atoms relaxed, at 0 K", "program": "dft", "known_error": "In our tests of r²SCAN on semiconductors and insulators without moments, the bulk modulus was typically 6% from the measured one (167 crystals), and the shear modulus 4%, mostly too high (57)."}, "notes": ["The constants are the independent ones, in Voigt's notation, with x along a and y in the plane of a and b.", "The first three moduli are a polycrystal's, as Hill's means of Reuss's and Voigt's bounds, and they give the sound speeds and the Debye temperature. The hydrostatic bulk modulus is a single crystal's, in the limit of zero pressure. The minimum conductivity is Cahill's estimate of what vibrations alone would carry in the same solid fully disordered, at high temperature, and isn't the crystal's.", "An elastically stable crystal can still have unstable vibrations.", "The values leave out spin–orbit coupling.", "The remaining notes are on the crystal's structure and ground state.", "The gap in r²SCAN is typically 20 to 30% too narrow, by our tests."], "values": {"bulk_modulus_GPa": 176, "shear_modulus_GPa": 89.7, "young_modulus_GPa": 230, "poisson_ratio": 0.28, "elastically_stable": true, "elastic_constants_GPa": {"C11": 288, "C12": 117, "C13": 121, "C33": 295, "C44": 96.1, "C66": 86.4, "C16": -4.4}, "density_g_per_cm3": 10.4, "hydrostatic_bulk_modulus_GPa": 176, "bulk_modulus_bounds_GPa": [176, 176], "shear_modulus_bounds_GPa": [89.6, 89.9], "universal_anisotropy_index": 0.02, "bulk_over_shear_modulus": 1.97, "young_moduli_along_x_y_z_GPa": [219, 219, 223], "linear_compressibilities_along_x_y_z_per_TPa": [1.93, 1.93, 1.81], "longitudinal_sound_speed_km_per_s": 5.33, "transverse_sound_speed_km_per_s": 2.93, "mean_sound_speed_km_per_s": 3.27, "debye_temperature_K": 388, "minimum_lattice_thermal_conductivity_W_per_m_K": 0.99}, "structure": {"cell": {"a": 8.854, "c": 5.656}, "sites": [["Ta", "8g", 0.0979, 0.2003, 0.2517], ["Co", "2a", 0, 0, 0], ["Co", "8g", 0.1061, 0.7095, 0.4876], ["As", "2c", 0, 0.5, 0.25], ["As", "8g", 0.0946, 0.2124, 0.7512]], "relaxed_in": "r²SCAN", "starting_structure": "a calculated one from the Open Quantum Materials Database"}, "ground_state": {"method": "r²SCAN", "program": "dft", "energy_above_hull_meV_per_atom": 0, "magnetic_order": "none"}, "run_times": {"this_property": ["r²SCAN relaxation in a fixed cell for the elastic constants, 4 runs (14 atoms, 96 k-points, 4 steps): 26 to 52 s each on 16 vCPUs (AMD EPYC), summing to 2.4 min."]}}